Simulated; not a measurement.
{"formula": "SrLaMgTaO6", "space_group": "Pc", "property": "point defect", "of": {"defect": "Li on Sr's site"}, "method": {"name": "DD-RSH-CAM supercell at one k-point, with the atoms held where r²SCAN left them after a search in PBEsol, and corrected for its size", "program": "VASP 6.6.1, with our DFT code for the band gap and the permittivities, and pydefect 0.10.1 for the correction", "known_error": "Four deep acceptors' levels were 0.4 to 1.2 eV deeper than measured."}, "notes": ["Charges from +3 to −1 were calculated, in a supercell of 80 atoms whose images lie 11.3 Å apart. There, at one mean-value k-point, away from Γ, VASP relaxed 16 defect structures with PBEsol, and then, with r²SCAN, the best at each charge that the defect held. A relaxation stops, often at its first step in the second functional, once it is predicted to gain under 4 meV more in the first or 8 meV in the second, and that gain is counted. One that runs out of steps may have up to 50 meV left. The size correction (after Kumagai and Oba) uses a static permittivity of 23 to 25 by axis.", "Only the nearest neighbours are listed, so longer bonds may be left out.", "The remaining notes are on the crystal's structure and ground state.", "In a wide-gap oxide of Ti, V, Nb, Ta, Mo or W, the gap in r²SCAN is typically 0 to 15% below the measured edge of absorption, by our tests."], "caution": "Some of these results are doubtful; see the notes after them.", "structure": {"cell": {"a": 5.629, "b": 5.666, "c": 9.751, "beta": 125.24}, "sites": [["Sr", "2a", 0, 0.2248, 0], ["La", "2a", 0.4856, 0.2854, 0.4982], ["Mg", "2a", 0.2448, 0.248, 0.7501], ["Ta", "2a", 0.7448, 0.247, 0.2497], ["O", "2a", 0.0004, 0.4804, 0.7882], ["O", "2a", 0.068, 0.0427, 0.2914], ["O", "2a", 0.4407, 0.4652, 0.2169], ["O", "2a", 0.5013, 0.0345, 0.7092], ["O", "2a", 0.5651, 0.2691, 0.0067], ["O", "2a", 0.9074, 0.2355, 0.4943]], "relaxed_in": "r²SCAN", "starting_structure": "a calculated one from the Materials Project"}, "values": {"host_band_gap_eV": 7.18, "stable_charges": null, "transition_levels": [{"charges": "+2/0", "above_valence_band_eV": null, "below_conduction_band_eV": null}, {"charges": "0/-1", "above_valence_band_eV": 1.96, "below_conduction_band_eV": 5.22}]}, "ground_state": {"method": "r²SCAN", "program": "our DFT code", "energy_above_hull_meV_per_atom": 0, "magnetic_order": "none"}, "notes_on_the_results": {"notes": ["VASP then ran DD-RSH-CAM on four of the defect's structures and on the perfect cell, with the atoms held. Those are the states that were stable in r²SCAN or might become so, and the hybrid hasn't tested any other charge. The valence-band top is the perfect cell's highest level, moved by r²SCAN's step from its k-point to the true top, and the gap of 7.2 eV is DD-RSH-CAM's by our DFT code. These values leave out spin–orbit coupling, which narrows the ground state's gap by 0.04 eV. DD-RSH-CAM's share of exact exchange falls from 100% at short range to 24% at long range, which is the inverse of the crystal's electronic permittivity, and is half way between at 0.3 Å. Where a band edge is made of d levels whose shell isn't full, DD-RSH-CAM's gap can be far too wide: by 1 to 3 eV in the monoxides from MnO to NiO (Liu et al., 2020, J. Phys.: Condens. Matter 32, 015502). In our tests it is 0.7 eV too wide in TiO₂, whose shell is empty, and in LiCoO₂, whose cobalt has no moment, it is 6.5 eV where HSE06 gives 4.2.", "The study in r²SCAN has these doubts. The closed shell at a charge of +1 came out unstable beside a stable open one, from whose structure it wasn't started. So a lower form or spin of it may have been missed, and its energy and levels aren't settled. By this method a hole also traps itself in the perfect crystal, by 0.72 eV, so no more than the rest of its depth binds it to the defect. The hybrid ran only on its structures, so a level beside a charge of +1 isn't settled here either.", "As the Fermi level rises through the gap, the defect's charge seems to go from +2 to 0, then −1. (+2/0) isn't settled, and came out 1.54 eV above the valence-band top and 5.65 eV below the conduction-band bottom. It takes more than one electron at once, but there the charge +1 lies 0.10 eV higher, so near that a negative U isn't shown. (0/−1) lies 1.96 eV above the valence-band top and 5.22 eV below the conduction-band bottom.", "Counting from the valence-band top, the study from r²SCAN's energies, in HSE06's gap of 5.8 eV, has (+2/0) unsettled at 0.62 eV; (0/−1) at 1.10 eV. That puts (0/−1) 4.70 eV below HSE06's conduction-band bottom. That study's energy at a charge of 0 isn't plain r²SCAN's, whose self-interaction tends to spread a carrier. The trapped hole's energy is taken from its orbital, as calculated in the same structure without that carrier. Not all of that study's levels are settled.", "At a charge of −1, it has 4 O at 2.14 to 2.26 Å, where Sr had 8 O at 2.50 to 2.83 Å (of which 5 O are now 3.28 to 3.58 Å away), and lies 0.9 Å off the site. At a charge of 0, with one unpaired electron and 77% of the atoms' spin on one O, it has 4 O at 2.04 to 2.24 Å, where Sr had 8 O at 2.50 to 2.83 Å (of which 5 O are now 3.08 to 3.89 Å away), and lies 1.0 Å off the site. At a charge of +2, with one unpaired electron and 67% of the atoms' spin on one O, it has 4 O at 1.99 to 2.84 Å, where Sr had 8 O at 2.50 to 2.83 Å (of which 4 O are now 3.01 to 3.42 Å away), and lies 0.6 Å off the site, and one O atom has moved 1.6 Å off its site, and two O have formed a bond of 1.42 Å.", "At a charge of +2, DD-RSH-CAM leaves a force of 2.7 eV/Å, net of any in the perfect cell, on an atom, so that state might gain up to some tenths of an eV by relaxing. With self-interaction taken out, the study in r²SCAN traps a hole 1.10 eV from the valence-band top, at a charge of 0. Methods can differ by half an eV or more on such a carrier, even on one structure.", "Much of the conduction-band bottom lies on La, whose 4f levels r²SCAN misplaces, so the defect's levels are less sure than usual."]}, "run_times": {"this_property": ["Our DFT code, r²SCAN DFPT permittivity and Born charges with their ground state (20 atoms, 36 k-points, further k-points of its own for the field's response): 15 s on 16 vCPUs (AMD EPYC).", "Our DFT code, RPA@r²SCAN dielectric matrix at one q-point with its ground state (20 atoms, 2 k-points, 1,059 empty bands, 150 eV screening cutoff): 20 s on 16 vCPUs (AMD EPYC).", "Our DFT code, DD-RSH-CAM single point (20 atoms, 24 k-points): 66 s on 16 vCPUs (AMD EPYC).", "Our DFT code, DD-RSH-CAM's screened stand-in single point with band energies (20 atoms, 24 k-points, bands at 2 k-points): 1.8 min on 16 vCPUs (AMD EPYC).", "Our DFT code, r²SCAN single point (20 atoms, 36 k-points): 13 s on 4 vCPUs (Intel Xeon).", "Our DFT code, HSE06 single point with band energies (20 atoms, 24 k-points, bands at 2 k-points): 91 s on 16 vCPUs (AMD EPYC).", "Our DFT code, r²SCAN single point with band energies (20 atoms, 80 k-points, bands at 4 k-points): 25 s on 4 vCPUs (Intel Xeon).", "Our DFT code, r²SCAN DFPT Γ-point phonons, permittivity and Born charges with their ground state (20 atoms, 36 k-points, further k-points of its own for the field's response): 65 s on 16 vCPUs (AMD EPYC).", "pydefect, finite-size charge corrections, 29 runs: 2 to 3 s each on 4 vCPUs, summing to 64 s.", "Its runs, timed or not, include those on the perfect crystal, and the semilocal search for the defect's structures."]}}